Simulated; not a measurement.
{"formula": "CoO2", "space_group": "C2/m", "property": "electronic permittivity and Born charges", "method": {"name": "HSE06 perturbation theory, with the ions held, on the structure from r²SCAN+U+rVV10 (U = 2.3 eV on Co), in its magnetic order", "program": "dft", "known_error": "In our tests of HSE06 on 15 magnetic insulators, beside four in which it gave no value or didn't finish, the electronic permittivity was typically 6% from the measured one, and no crystal's mean error was much over 10%, except in two compounds of Eu, whose values were 20 and 51% too high, but no tested crystal was made of layers or chains."}, "notes": ["The indices and the reflectance, at normal incidence, hold well below the gap and above the vibrations, and the polarisability is by Clausius and Mossotti's relation. A single permittivity is a mean over directions, and the single index and the reflectance follow from the mean electronic permittivity. The principal indices are listed lowest first, and the birefringence is their spread.", "Tensors have x along a and y in the plane of a and b, and a Born tensor is that of the atom at its site's listed position, with a row for each direction of the field.", "The structure's stability wasn't tested in HSE06.", "The remaining notes are on the crystal's structure and ground state.", "In our tests on oxides, the gap in r²SCAN with a U missed measured ones by 0.5 eV on average, and was about as often too wide as too narrow.", "r²SCAN+U+rVV10 can choose the wrong magnetic order, or give one to a crystal that really has none."], "caution": "Some of these results are doubtful; see the notes after them.", "structure": {"cell": {"a": 4.895, "b": 2.783, "c": 5.425, "beta": 126.36}, "sites": [["Co", "2a", 0, 0, 0], ["O", "4i", 0.4726, 0, 0.2129]], "relaxed_in": "r²SCAN+U+rVV10 (U = 2.3 eV on Co)", "starting_structure": "a calculated one from the Materials Project"}, "values": {"electronic_permittivity": 8.23, "refractive_index": 2.87, "principal_refractive_indices": [1.807, 3.256, 3.291], "birefringence": 1.484, "reflectance_below_the_gap": 0.233, "electronic_polarisability_Å3_per_formula_unit": 5.02, "electronic_permittivity_tensor": [[10.8, 0, -0.08], [0, 10.6, 0], [-0.08, 0, 3.27]], "born_charges_e": [{"site": "Co", "mean": 3.9, "tensor": [[5.18, 0, -0.06], [0, 5.37, 0], [-0.04, 0, 1.15]]}, {"site": "O", "mean": -1.95, "tensor": [[-2.59, 0, 0.03], [0, -2.69, 0], [0.02, 0, -0.57]]}]}, "ground_state": {"method": "r²SCAN+U+rVV10", "program": "dft", "energy_above_hull_meV_per_atom": 200, "magnetic_order": "antiferromagnetic"}, "notes_on_the_results": {"notes": ["The field's k-mesh was a little too coarse. So HSE06's response is corrected by half of the change that PBEsol+U shows from that mesh to a converged one, since HSE06's electronic permittivity changed by about that share in our tests. Uncorrected, the mean electronic permittivity is 8.08.", "Light that passes straight through the layers has indices of 3.256 and 3.291, which differ by 0.035.", "Where the gap without exact exchange is narrow or closed, as it is here, HSE06's electronic permittivity can be far off.", "The remaining notes are on the crystal's structure and ground state.", "The crystal's relaxation moved far from the starting structure.", "The crystal's structure is within 0.1 Å of space group R-3m.", "Another structure of this formula, one from our own calculations in space group Pnnm, lies 85 meV per atom below the crystal.", "Another structure of this formula, in space group C2/m, lies 52 meV per atom below the crystal."]}, "run_times": {"this_property": ["HSE06 single point (6 atoms, 80 k-points, spin-polarised): 73 s on 16 vCPUs (AMD EPYC).", "HSE06 DFPT permittivity and Born charges with their ground state (6 atoms, 80 k-points, spin-polarised): 10 min on 16 vCPUs (AMD EPYC).", "PBEsol+U single point, 5 runs (6 atoms, spin-polarised): from 5 s (160 k-points) to 10 s (648 k-points) on 4 vCPUs (AMD EPYC), summing to 37 s.", "PBEsol+U search for the lowest filling of the orbitals, 2 runs (6 atoms, 48 k-points, spin-polarised, light settings): 3 to 13 s each on 4 vCPUs (AMD EPYC).", "PBEsol+U single point with band energies (6 atoms, 648 k-points, bands at 553 k-points, spin-polarised): 13 s on 16 vCPUs (AMD EPYC).", "PBEsol+U single point with band energies, 2 runs (6 atoms, 648 k-points, spin-polarised): 11 s (bands at 30 k-points) and 12 s (bands at 39 k-points) on 4 vCPUs (AMD EPYC).", "PBEsol+U DFPT permittivity and Born charges with their ground state (6 atoms, 80 k-points, spin-polarised): 36 s on 4 vCPUs (AMD EPYC).", "PBEsol+U DFPT permittivity and Born charges with their ground state (6 atoms, 432 k-points, 576-point k-mesh for the field's response in a reduced basis, 1,344-point k-mesh for the sum of the electric susceptibility, spin-polarised): 2.1 min on 16 vCPUs (AMD EPYC).", "Together these used 3.8 vCPU-hours."]}}